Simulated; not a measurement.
{"formula": "Ba3In2O6", "space_group": "I4/mmm", "property": "point defect", "of": {"defect": "Sn on In's site"}, "method": {"name": "HSE06 supercell at one k-point, with the atoms held where r²SCAN left them after a search in PBEsol, and corrected for its size", "program": "VASP 6.6.1, with our DFT code for the band gap and the permittivities, and pydefect 0.10.1 for the correction", "known_error": "Twenty donors' levels were 0.13 eV from measured ones on average, but the eight deeper than 0.1 eV were 0.3 off and the worst 1.2."}, "notes": ["Charges from +1 to −1 were calculated, in a supercell of 99 atoms whose images lie 12.6 Å apart. There, at one mean-value k-point, away from Γ, VASP relaxed eight defect structures with PBEsol, and then, with r²SCAN, the best at each charge that the defect held. A relaxation stops, often at its first step in the second functional, once it is predicted to gain under 4 meV more in the first or 8 meV in the second, and that gain is counted. One that runs out of steps may have up to 50 meV left. The size correction (after Kumagai and Oba) uses a static permittivity of 17 to 25 by axis.", "Only the nearest neighbours are listed, so longer bonds may be left out.", "A shallow level's depth isn't the hybrid's own, since the model takes its mass and permittivity from the study in r²SCAN.", "The remaining notes are on the crystal's structure and ground state.", "The gap of an oxide of Zn, Cd, In or tetravalent Sn in r²SCAN is often half the real one."], "caution": "Some of these results are doubtful; see the notes after them.", "values": {"host_band_gap_eV": 2.1, "stable_charges": [1, 0], "transition_levels": [{"charges": "+1/0", "above_valence_band_eV": 2.09, "below_conduction_band_eV": 0.01, "kind": "shallow donor"}]}, "structure": {"cell": {"a": 4.203, "c": 21.653}, "sites": [["Ba", "2a", 0, 0, 0], ["Ba", "4e", 0, 0, 0.1831], ["In", "4e", 0, 0, 0.3977], ["O", "4e", 0, 0, 0.3016], ["O", "8g", 0, 0.5, 0.084]], "relaxed_in": "r²SCAN", "starting_structure": "a measured one from the Crystallography Open Database"}, "ground_state": {"method": "r²SCAN", "program": "our DFT code", "energy_above_hull_meV_per_atom": 0, "magnetic_order": "none"}, "notes_on_the_results": {"notes": ["VASP then ran HSE06 on two of the defect's structures and on the perfect cell, with the atoms held. Those are the states that were stable in r²SCAN or might become so, and the hybrid hasn't tested any other charge. The valence-band top is the perfect cell's highest level, moved by r²SCAN's step from its k-point to the true top, and the gap of 2.1 eV is HSE06's by our DFT code.", "As the Fermi level rises through the gap, the defect's charge goes from +1 to 0. (+1/0) is shallow: no deeper state of its electron was found, and a hydrogen-like model with a calculated band mass of 0.37 free-electron masses binds it by roughly 0.01 eV. No negative state was found to be stable in the gap.", "Counting from the valence-band top, the study from r²SCAN's energies, in the same gap, has (+1/0) shallow, about 0.01 eV from the conduction-band bottom by a hydrogen-like model.", "At a charge of +1, it has 5 O at 1.99 to 2.05 Å, where In had 5 O at 2.08 to 2.14 Å.", "In HSE06 some of the charge is in a band at a charge of 0, so that state is left out.", "At a charge of −1 the extra electrons spread widely from each of the search's usual starting structures that settled in PBEsol, whose conduction band lies too low. So four distorted starting structures were relaxed again at a k-point where that band lies 0.74 eV higher. The lowest structure that kept those electrons localised gave no such state back at the usual k-point, with its atoms held. A DX centre isn't ruled out.", "These further numbers aren't settled. A state at a charge of 0 isn't counted, since some of the charge is in a band. If it is counted, then by HSE06's own states, at +1 and 0, (+1/0) lies 0.15 eV inside the conduction band. The energy of so spread an electron depends on the cell. At its one k-point, the perfect crystal's lowest empty level lies 0.40 eV above the conduction-band bottom, and the electron gains up to 0.08 eV by exchange with itself."]}, "run_times": {"this_property": ["Our DFT code, r²SCAN single point (11 atoms, 64 k-points): 6 s on 4 vCPUs (AMD EPYC).", "Our DFT code, HSE06 single point with band energies (11 atoms, 147 k-points, bands at 2 k-points): 84 s on 16 vCPUs (AMD EPYC).", "Our DFT code, r²SCAN single point with band energies (11 atoms, 147 k-points, bands at 4 k-points): 22 s on 4 vCPUs (Intel Xeon).", "Our DFT code, r²SCAN DFPT Γ-point phonons, permittivity and Born charges with their ground state (11 atoms, 100 k-points, further k-points of its own for the field's response): 35 s on 16 vCPUs (AMD EPYC).", "pydefect, finite-size charge corrections, 10 runs: 2 to 3 s each on 4 vCPUs, summing to 23 s.", "Its runs, timed or not, include those on the perfect crystal, and the semilocal search for the defect's structures."]}}